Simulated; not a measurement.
{"formula": "Hf3Cu2Zn9", "space_group": "Immm", "property": "relaxed structure and formation energy", "method": {"name": "r²SCAN", "program": "dft", "known_error": "On alloys and other crystals with few anions or none in our tests, it missed measured formation enthalpies by 0.05 eV per atom and volumes by 1.5% on average. Its competing phases and elements may have used any of our builds. Put on one zero, their energies agreed within 0.13 meV per atom in nine of ten, but about one magnetic run in fifty ended in another state."}, "notes": ["A learned potential took the relaxation's first steps, and DFT finished it. No distortion of lower symmetry was looked for, except any that an order of spins or orbitals brings, so the crystal may be unstable against one.", "The values with spin–orbit coupling rest on a further run, with no atom moved. All the others leave it out.", "The hull is built from a list of measured and predicted phases of these elements, in the same method. Most of those were relaxed by a learned potential and then loosely by DFT, which in a few left the potential's cell as it was.", "In our tests the cohesive energies of 22 transition metals missed by 0.4 eV per atom on average, and a compound carries its elements' errors in proportion.", "The states at the Fermi level are averaged over about 0.1 eV.", "A label such as Hf1 counts that element's sites, in the structure's order.", "The formation energy is relative to hcp Hf, fcc Cu and hcp Zn.", "Our list of phases has no other structure of this formula, so none was compared."], "structure": {"cell": {"a": 4.142, "b": 8.855, "c": 11.553}, "sites": [["Hf", "2a", 0, 0, 0], ["Hf", "4i", 0, 0, 0.2885], ["Cu", "4h", 0, 0.1569, 0.5], ["Zn", "2d", 0.5, 0, 0.5], ["Zn", "8l", 0, 0.2814, 0.14], ["Zn", "8l", 0, 0.3635, 0.3549]], "relaxed_in": "r²SCAN", "before_relaxation": {"source": "a calculated one from the Alexandria database", "space_group": "Immm", "cell": {"a": 4.207, "b": 9.062, "c": 11.522}, "sites": [["Hf", "2a", 0, 0, 0], ["Hf", "4i", 0, 0, 0.2869], ["Cu", "4h", 0, 0.153, 0.5], ["Zn", "2d", 0.5, 0, 0.5], ["Zn", "8l", 0, 0.2803, 0.1428], ["Zn", "8l", 0, 0.3652, 0.3598]]}}, "values": {"formation_energy_eV_per_atom": -0.204, "energy_above_hull_meV_per_atom": 30, "cohesive_energy_eV_per_atom": 3.07, "band_gap_eV": 0.0, "states_at_fermi_level_per_eV_per_atom": 0.41, "unenhanced_sommerfeld_coefficient_mJ_per_K2_per_mol_of_atoms": 0.98, "density_g_per_cm3": 9.81, "volume_Å3_per_atom": 15.13, "magnetic_order": "none", "formation_energy_with_spin_orbit_eV_per_atom": -0.203, "band_gap_with_spin_orbit_eV": 0.0, "states_at_fermi_level_with_spin_orbit_per_eV_per_atom": 0.42, "dimensions_of_bonding": 3, "is_polar": false, "nearest_neighbours_Å": {"Zn–Zn": 2.42, "Cu–Zn": 2.48, "Hf–Cu": 2.81, "Hf–Zn": 2.91}, "neighbours": {"Hf1": "12 Zn (8 at 2.93 and 4 at 2.97 Å) and 2 Hf at 3.33 Å", "Hf2": "2 Cu at 2.81 Å, 14 Zn at 2.91 to 3.31 Å and 1 Hf at 3.33 Å", "Cu": "8 Zn (2 at 2.48, 2 at 2.49 and 4 at 2.68 Å), 1 Cu at 2.78 Å and 2 Hf at 2.81 Å", "Zn1": "4 Cu at 2.49 Å, 4 Zn at 2.52 Å and 4 Hf at 3.20 Å", "Zn2": "4 Zn (2 at 2.44, 1 at 2.52 and 1 at 2.59 Å), 2 Cu at 2.68 Å and 4 Hf (2 at 2.95, 1 at 2.97 and 1 at 3.03 Å)", "Zn3": "4 Zn (1 at 2.42, 2 at 2.44 and 1 at 2.59 Å), 1 Cu at 2.48 Å and 4 Hf (2 at 2.91 and 2 at 2.93 Å)"}, "lowest_mixture_of_other_formulas": [{"formula": "Hf6Cu7Zn16", "space_group": "Fm-3m", "share_of_atoms": 0.592, "formation_energy_eV_per_atom": -0.238, "structure_is_from": "the Materials Project"}, {"formula": "Hf6Zn23", "space_group": "Fm-3m", "share_of_atoms": 0.35, "formation_energy_eV_per_atom": -0.219, "structure_is_from": "Alexandria"}, {"formula": "HfZn2", "space_group": "Fd-3m", "share_of_atoms": 0.058, "formation_energy_eV_per_atom": -0.288, "structure_is_from": "the Materials Project"}], "energy_above_that_mixture_meV_per_atom": 30}, "notes_on_the_results": {"notes": ["No lower state came from starting with parallel or opposed spins."]}, "run_times": {"relaxation_and_ground_state": ["The learned potential PET-MAD, first guess at the structure, which DFT may not use (14 atoms): 12 s on 4 vCPUs (AMD EPYC).", "r²SCAN single point, 8 runs (14 atoms): from 24 s (160 k-points, light settings) to 77 s (160 k-points, spin-polarised, light settings) on 4 vCPUs (Intel Xeon), summing to 5.6 min.", "r²SCAN single point, 4 runs: from 18 s (14 atoms, 432 k-points) to 50 s (28 atoms, 96 k-points, spin-polarised, light settings) on 16 vCPUs, summing to 1.9 min.", "r²SCAN relaxation (14 atoms, 288 k-points, 7 steps): 15 s on 16 vCPUs (AMD EPYC).", "r²SCAN single point with band energies (14 atoms, 288 k-points, bands at 193 k-points): 27 s on 16 vCPUs (AMD EPYC).", "r²SCAN single point with density of states (14 atoms, 128 k-points, 1,024-point k-mesh for the density of states): 10 s on 16 vCPUs (AMD EPYC).", "r²SCAN+SOC single point with density of states (14 atoms, 128 k-points, 1,024-point k-mesh for the density of states): 63 s on 16 vCPUs (Intel Xeon).", "Together these used 85 vCPU-minutes."]}}